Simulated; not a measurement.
{"formula": "La3CoGa3Si2", "space_group": "P-62m", "property": "plasma frequency and Fermi velocity", "method": {"name": "r²SCAN", "program": "The DFT code and BoltzTraP2 26.3.1", "known_error": "In our tests on 28 metals, its plasma frequencies missed the measured ones by 13% in the median and were mostly too high, most of all in the magnets Fe and FeSn, at 1.7 and 2.6 times the measured."}, "notes": ["BoltzTraP2 interpolated the bands from 126 irreducible k-points. The sums over the Fermi surface are at 300 K, without spin–orbit coupling. The plasma frequency is Drude's, unscreened. All electrons are taken to have one mean free path λ, which isn't calculated. Correlations that make electrons heavier are left out.", "These are the figures of the magnetic order that is given, and can change much with that order.", "The remaining notes are on the crystal's structure and ground state.", "r²SCAN puts the magnetic metals Cr, Fe and Co too low in energy beside many of their compounds, so one that has been made can seem unstable, most of all where that element is among its competing phases.", "r²SCAN can give a metal moments that are too large, or that the real one lacks, and can choose the wrong order."], "structure": {"cell": {"a": 7.201, "c": 4.334}, "sites": [["La", "3f", 0.3987, 0, 0], ["Co", "1a", 0, 0, 0], ["Ga", "3g", 0.7753, 0, 0.5], ["Si", "2d", "1/3", "2/3", 0.5]], "relaxed_in": "r²SCAN", "starting_structure": "a guess, made by putting other elements into a known structure and scaling its cell"}, "values": {"plasma_frequency_eV": 2.14, "rms_fermi_velocity_1e5_m_per_s": 3.71, "resistivity_times_mean_free_path_1e-16_ohm_m2": 41.8, "lowest_plasma_frequency_eV": 1.98, "highest_plasma_frequency_eV": 2.43, "resistivity_times_mean_free_path_along_best_axis_1e-16_ohm_m2": 31.7, "resistivity_times_mean_free_path_along_worst_axis_1e-16_ohm_m2": 49.7}, "ground_state": {"method": "r²SCAN", "program": "dft", "energy_above_hull_meV_per_atom": 182, "magnetic_order": "antiferromagnetic"}, "notes_on_the_results": {"notes": ["The plasma frequency is 1.98 eV in the ab plane and 2.43 along c, with a root mean square of 2.14. On their own k-mesh, these sums have 0.28 states per eV and atom at the Fermi level.", "The resistivity times λ is 49.7 × 10⁻¹⁶ Ω m² in the ab plane and 31.7 along c, with a harmonic mean of 41.8."]}, "run_times": {"this_property": ["r²SCAN single point with band energies, 5 runs (18 atoms, 294 k-points, spin-polarised): from 38 s (bands at 32 k-points) to 3.2 min (bands at 320 k-points) on 16 vCPUs (AMD EPYC), summing to 9.0 min.", "BoltzTraP2, band interpolation and Boltzmann transport, 3 runs (18 atoms, 18 bands): from 3 s (32 irreducible k-points) to 3 s (126 irreducible k-points) on 4 vCPUs (AMD EPYC), summing to 9 s.", "Together these used 2.4 vCPU-hours."]}}